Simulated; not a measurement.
{"formula": "SbSI", "space_group": "Pnma", "property": "an insulator's quasiparticle gap, as photoemission measures it", "method": {"name": "G₀W₀, starting from the crystal as relaxed in r²SCAN+rVV10", "program": "dft", "settings": {"start": "r²SCAN"}, "as_run": ["G₀W₀ from r²SCAN, by the DFT code, on the structure that r²SCAN+rVV10 relaxed in the DFT code, with the screening's full dependence on frequency and without spin–orbit coupling or phonons."], "by_quantity": ["band gap, least direct gap: G₀W₀ from r²SCAN"], "in_general": "One step of many-body perturbation theory corrects a starting functional's band edges for screened exchange and correlation. Excitons, phonons and spin–orbit coupling, which usually lower absorption edges, are left out. Started from r²SCAN it averaged 0.1 eV above 24 simple solids' measured gaps, and started from HSE06 0.3, scattering by 0.2. From r²SCAN, shallow filled d levels left gaps too narrow, by 1.4 eV in CuCl and 0.5 in ZnO, probably partly because our basis is incomplete. The DFT code calculates the quasiparticle levels. Our own scripts extrapolate them in plane waves and k-points, interpolate the corrections onto the crystal's denser bands, and for heavy atoms may estimate spin–orbit coupling from its effect in r²SCAN."}, "notes": ["G₀W₀ from r²SCAN, by the DFT code, on the structure that r²SCAN+rVV10 relaxed in the DFT code, with the screening's full dependence on frequency and without spin–orbit coupling or phonons."], "values": {"band_gap_by_G₀W₀_from_r²SCAN_in_eV": 2.48, "least_direct_gap_by_G₀W₀_from_r²SCAN_in_eV": 2.57, "excess_of_the_least_direct_gap_over_the_band_gap_by_G₀W₀_from_r²SCAN_in_eV": 0.1}, "structure": {"cell": {"a": 8.633, "b": 4.087, "c": 10.227}, "sites": [["Sb", "4c", 0.1176, 0.25, 0.1238], ["S", "4c", 0.346, 0.25, 0.4548], ["I", "4c", 0.0088, 0.25, 0.6731]], "relaxed_in": "r²SCAN+rVV10", "starting_structure": "a measured one from the Crystallography Open Database"}, "notes_on_the_results": {"notes": ["Band gap by G₀W₀: 2.48 eV, indirect, from a point near k = (0, 0.2, 0) to a point near k = (0.3, 0, 0.44). The least direct gap is 2.57 eV, at a point near k = (0.21, 0, 0.38). Here k is in the reciprocal axes of the conventional cell.", "In r²SCAN without rVV10, G₀W₀'s two edge states lie 1.90 eV apart. With bare exact exchange in place of r²SCAN's exchange and correlation they would lie 7.2 eV apart, so screening takes back 4.7 eV. The quasiparticles' weights Z are 0.76 at the top and 0.78 at the bottom.", "Convergence: 20 k-points, with the screening and the empty bands cut off at 100 eV, give an unconverged 2.37 eV. Extrapolating the mesh, from 8 and 20 points, changes that by +0.01 eV. Extrapolating the basis, by runs with harder PAW files and cutoffs of up to 260 eV on a coarser mesh, and by a remainder that is fitted to higher cutoffs in small cells, changes it by +0.10 eV. The numerical error is about ±0.07 eV, mostly from the basis.", "Spin–orbit coupling narrows r²SCAN's gap by 0.23 eV. Its effect varies with k, and applied point by point it would leave G₀W₀ with about 2.27 eV."], "on_the_method": {"caveats": ["The numerical error is about ±0.07 eV, mostly from the basis."], "uncertainty_of_the_calculation": {"band gap": "0.07 eV"}}}, "run_times": {"this_calculation": ["G₀W₀@r²SCAN quasiparticle energies with their ground state, 4 runs (12 atoms): from 2.1 min (2 k-points, 895 bands, 100 eV screening cutoff) to 15 min (2 k-points, 1,825 bands, 165 eV screening cutoff) on 4 vCPUs, summing to 35 min.", "G₀W₀@r²SCAN quasiparticle energies with their ground state, 2 runs (12 atoms): 7.2 min (20 k-points, 895 bands, 100 eV screening cutoff) and 41 min (2 k-points, 3,523 bands, 260 eV screening cutoff) on 16 vCPUs.", "r²SCAN+rVV10 single point with band energies, 2 runs (12 atoms, 36 k-points): 11 s (bands at 8 k-points) and 11 s (bands at 4 k-points) on 4 vCPUs (AMD EPYC).", "r²SCAN single point, 2 runs (12 atoms): 10 s (36 k-points) and 28 s (120 k-points) on 4 vCPUs (Intel Xeon).", "r²SCAN single point with band energies, 2 runs (12 atoms, 36 k-points): 15 s (bands at 68 k-points) and 16 s (bands at 65 k-points) on 16 vCPUs (AMD EPYC).", "r²SCAN single point with band energies, 5 runs (12 atoms, 36 k-points): from 6 s (bands at 3 k-points) to 33 s (bands at 37 k-points) on 4 vCPUs, summing to 1.8 min.", "r²SCAN+SOC single point with band energies (12 atoms, 36 k-points, with a search for the band edges over many further k-points): 15 min on 16 vCPUs (AMD EPYC).", "Together these used 19 vCPU-hours."]}}